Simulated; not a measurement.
{"formula": "EuTe", "space_group": "Fm-3m", "property": "the elastic constants, and the bulk, shear and Young's moduli", "method": {"name": "small strains, starting from the crystal as relaxed in AM05", "program": "VASP 6.6.1", "run_in": "AM05", "as_run": ["VASP strained the relaxed crystal, in AM05."], "in_general": "The cell is strained slightly along each independent direction, its atoms are relaxed, and the elastic constants are read from the stresses, in the ground state's own method and magnetic order. The moduli are Hill's means for a dense polycrystal at 0 K. They say how a perfect crystal gives at first, and nothing of when it yields or breaks. Our DFT code, VASP or ABINIT gives the forces and stresses, and our own scripts fit the constants to them. Outside our DFT code they also relax the atoms, and they correct VASP's stress for its cutoff.", "caveats": ["The ground state's runs didn't search the filling of the open d or f shell, so a state of lower energy, perhaps with a gap, may have been missed."]}, "notes": ["VASP strained the relaxed crystal, in AM05."], "structure": {"cell": {"a": 6.405}, "sites": [["Eu", "4a", 0, 0, 0], ["Te", "4b", 0.5, 0.5, 0.5]], "relaxed_in": "AM05", "starting_structure": "a measured one from the Crystallography Open Database"}, "values": {"bulk_modulus_in_GPa": 37, "shear_modulus_in_GPa": 26, "Young's_modulus_in_GPa": 63}, "notes_on_the_results": {"notes": ["Elastic constants in GPa (atoms relaxed under strains of about 2%): C₁₁ = 103, C₁₂ = 3.7, C₄₄ = 15.9.", "A polycrystal, by Hill's mean: bulk modulus 36.9 GPa, shear modulus 25.7 GPa, Young's modulus 62.5 GPa, Poisson's ratio 0.22."]}, "run_times": {"this_calculation": ["The learned potential PET-OMat, finite-difference Hessian to precondition DFT's relaxation, 3 runs (2 atoms): 1 s each on 4 vCPUs (AMD EPYC), summing to 3 s.", "VASP, AM05 relaxation in a fixed cell for the elastic constants, 3 runs (2 atoms, 18×18×18 k-mesh, spin-polarised, 1 step): 79 s to 9.9 min each on 16 vCPUs, summing to 19 min.", "Together these used 5.0 vCPU-hours."]}}